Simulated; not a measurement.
{"formula": "Eu2W3O12", "space_group": "C2/c", "property": "a calculation that gave no result", "of": "the electronic and static permittivities, Born charges and optical vibrations at Γ", "method": {"name": "the dielectric response, starting from the crystal as relaxed in r²SCANh", "program": "our DFT code", "in_general": "Perturbation theory gives the electronic permittivity and, except in most magnets, the Born charges. Where it can't take the ground state's functional, another stands in. Harmonic vibrations give the ions' part. Against measurements, r²SCAN's electronic permittivity was typically 5% off (HSE06's 2%), at worst 31% high or 66% low, and the top frequency 3%. Across 120 crystals, r²SCAN's static permittivity was typically 4% off below 20, and 21% above. Our DFT code gives the electrons' response and force constants. A repeat uses VASP. Our own scripts take slopes where runs give only forces or Berry phases, impose symmetry and sum rules, find the modes, and apply Gonze and Lee's formulas."}, "notes": ["Its times may leave out other runs that it had begun."], "structure": {"cell": {"a": 7.662, "b": 11.397, "c": 11.458, "beta": 109.28}, "sites": [["Eu", "8f", 0.1644, 0.1232, 0.0928], ["W", "4e", 0, 0.8675, 0.25], ["W", "8f", 0.1456, 0.3927, 0.5536], ["O", "8f", 0.0551, 0.2836, 0.4438], ["O", "8f", 0.0575, 0.464, 0.9209], ["O", "8f", 0.1262, 0.2104, 0.8897], ["O", "8f", 0.1376, 0.046, 0.4565], ["O", "8f", 0.1664, 0.0428, 0.7203], ["O", "8f", 0.2252, 0.3191, 0.6983]], "relaxed_in": "r²SCANh", "starting_structure": "a measured one from the Crystallography Open Database"}, "notes_on_the_results": {"notes": ["The electrons did not reach self-consistency."]}, "run_times": {"this_calculation": ["Our DFT code, r²SCAN single point, 3 runs (34 atoms, spin-polarised): from 41 s (24 k-points) to 2.1 min (96 k-points) on 16 vCPUs (AMD EPYC), summing to 4.5 min.", "Our DFT code, r²SCAN relaxation (34 atoms, 45 k-points, spin-polarised, 7 steps): 3.0 min on 16 vCPUs (AMD EPYC).", "Our DFT code, r²SCAN single point with band energies, 3 runs (34 atoms, 96 k-points, spin-polarised): from 2.4 min (bands at 30 k-points) to 3.5 min (bands at 10 k-points) on 16 vCPUs, summing to 8.7 min.", "Our DFT code, r²SCAN single point with Berry-phase polarisation, 10 runs (34 atoms, 144 k-points, spin-polarised): 5.6 to 34 min each on 16 vCPUs, summing to 2.5 h.", "Our DFT code, r²SCAN single point with Berry-phase polarisation, with its SCF unconverged, 17 runs (34 atoms, 144 k-points, spin-polarised): 12 to 26 min each on 16 vCPUs, summing to 5.2 h.", "Together these used 128 vCPU-hours."]}}